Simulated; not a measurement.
{"formula": "Ta5Ga3", "space_group": "I4/mcm", "property": "Bader charges", "method": {"name": "r²SCAN, with Bader's analysis of the density", "program": "our DFT code", "known_error": "In our tests on over 100 crystals, our DFT code's and VASP's mean charges of an element differed by 0.01 e in the median, and by about 0.3 e at most, in perchlorates, where our DFT code's match a calculation with all the electrons."}, "notes": ["Sites are numbered by element in the order of the structure's list, and are given only where an element's atoms differ by 0.05 e or more.", "A Bader charge is not an oxidation state: in a salt it's usually smaller, and in an alloy it also counts how the atoms share the space.", "Our own script averages the atoms' charges, and gives any maximum of the density on a bond between two like atoms of a non-metal or metalloid to those atoms.", "Electrons between the atoms, as in an electride, count as an atom's unless the density has a maximum there.", "The values leave out spin–orbit coupling."], "structure": {"cell": {"a": 10.207, "c": 5.095}, "sites": [["Ta", "4b", 0, 0.5, 0.25], ["Ta", "16k", 0.0756, 0.2215, 0], ["Ga", "4a", 0, 0, 0.25], ["Ga", "8h", 0.1654, 0.6654, 0]], "relaxed_in": "r²SCAN", "starting_structure": "a calculated one from the Materials Project"}, "values": {"mean_charges_e": {"Ta": 0.59, "Ga": -0.98}, "charges_of_unlike_sites_e": {"Ta1": 0.51, "Ta2": 0.61}, "mean_basin_volumes_Å3": {"Ta": 16.6, "Ga": 16.6}}, "ground_state": {"method": "r²SCAN", "program": "our DFT code", "energy_above_hull_meV_per_atom": 14, "magnetic_order": "none"}, "run_times": {"this_property": ["Our DFT code, r²SCAN single point with Bader charges (16 atoms, 320 k-points): 78 s on 4 vCPUs (AMD EPYC)."]}}